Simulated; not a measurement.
{"material": "amorphous Sb₃₃Si₃₂Te₃₅", "family": "selector and phase-change alloys", "design": {"base": "Sb", "second": "Te", "second_percent": 35, "third": "Si", "third_percent": 32, "fourth": null, "fourth_percent": 0}, "nominal_atomic_percent": {"Sb": 33.0, "Si": 32.0, "Te": 35.0}, "method": "One cell of this glass, which learned potentials quenched from the melt and DFT then relaxed. One cell's values scatter about the glass's. The melts were cooled under a load, which was chosen to bring six trial glasses near their measured densities. So fast a quench leaves more disorder than a real glass has, and the composition may really crystallise or unmix. The cells were relaxed in r²SCAN+rVV10 at one k-point, without spin, first by VASP and then more tightly by our DFT code, which moved this cell's atoms by up to 0.08 Å. The density, the neighbours, the spectrum and HSE06's levels are our DFT code's, of the cells as it left them. The moduli, the formation energy and any dielectric constant are VASP's, of the cells as VASP had left them. A cell counts as relaxed if no force is over 0.15 eV/Å. A learned potential proposes how the ions follow a strain or a field, and directions in which it slides are pinned. That can leave one cell's modulus a fifth too high. The moduli are Voigt's averages, an upper bound. Neighbours are counted within 0.4 Å of the sum of their covalent radii but not across four-membered rings, and their means are over the atoms. The mean bond length averages each kind of bond's median. The formation energy is from the elements' crystals and molecules, whose runs had their own cutoff and k-meshes, with no correction. The electrons' responses are plain r²SCAN's. The spectrum is our DFT code's, of independent electrons on a 2×2×2 mesh, with the empty bands raised by HSE06's shift. Tauc's line is fitted where α is 100,000 to 400,000 per cm. The index is at 1550 nm, from that spectrum alone. The index leaves out the defects' absorption, below the Tauc gap or under 0.25 eV in r²SCAN. A nearly gapless cell's index can be a fifth from the others'. In plain r²SCAN this cell's gap is 0.31 eV at Γ, but 0.07 eV on the spectrum's mesh, so a gap at Γ overstates its band gap.", "check_against_measurements": {"summary": "Against measurements on chalcogenide films and glasses, this method's mean error, and its root-mean-square error in a change, were: density 3% low and 4% (32 cases, and 1 with no value); Young's modulus 14% low and 20% (32 cases); index 7% high and 11% (18 cases); dielectric constant κ 4% high and 24% (8 cases, and 2 with no value); Tauc gap 22% low and 29% (27 cases). Over amorphous materials of all sorts, they were 1% high and 2% for 50 bond lengths, and 1% high and 13% for 53 coordination numbers. Between like materials the Tauc gap did no better than predicting no change. There were too few cases to judge dielectric constant κ. No formation energy or thermal conductivity was compared. The check didn't have our DFT code's relaxation, spectra and levels, so the errors with those are untested.", "properties": {"density": {"bar": "met", "least_change_taken_as_resolved": "10%"}, "Young's modulus": {"bar": "missed, with an error in a change of 20%, against a bar of 13% and 44% for predicting no change", "least_change_taken_as_resolved": "22%"}, "refractive index": {"bar": "missed, with an error in a change of 11%, against a bar of 3.5% and 22% for predicting no change", "least_change_taken_as_resolved": "13%"}, "mean bond length": {"bar": "missed, with an error in a change of 2.7% among films, against a bar of 2% and 22% for predicting no change", "least_change_taken_as_resolved": "4%"}, "mean coordination number": {"bar": "missed, with an error in a change of 13% (15% among films), against a bar of 10% and 69% for predicting no change", "least_change_taken_as_resolved": "17%"}}, "failed": {"Tauc gap, between like materials": "an error in a change of 29%, against a bar of 9% and 24% for predicting no change"}}, "atoms_in_the_cell": {"Sb": 34, "Si": 33, "Te": 36}, "density_g_per_cm3": 5.035, "youngs_modulus_gpa": null, "mean_coordination": 3.049, "mean_bond_length_angstrom": 2.644, "formation_energy_ev_per_atom": 0.102, "refractive_index": 4.644, "tauc_gap_ev": 0.452, "bulk_modulus_gpa": null, "shear_modulus_gpa": null, "hse06_gap_between_levels_at_gamma_ev": 0.436, "failures": ["It gave no response to a field. As VASP had left it, its gap in r²SCAN is under 0.25 eV, which is too narrow for a finite field."], "structure_from_the_learned_potential": {"cubic_cell_side_angstrom": 14.77, "positions_angstrom": {"Sb": [[0.706, 7.192, 4.084], [14.72, 5.018, 2.23], [7.275, 0.602, 13.316], [11.565, 6.187, 3.474], [13.062, 14.104, 12.733], [2.034, 1.029, 1.135], [2.24, 5.75, 11.554], [0.85, 8.298, 0.139], [2.302, 5.728, 14.424], [7.777, 5.585, 12.91], [4.793, 9.094, 13.446], [4.558, 7.433, 11.059], [1.853, 0.797, 9.563], [4.715, 1.308, 9.861], [8.458, 11.412, 8.873], [5.518, 4.43, 11.602], [8.893, 14.058, 6.429], [11.775, 13.734, 10.178], [2.995, 4.528, 5.424], [4.385, 0.215, 12.53], [10.442, 7.424, 10.225], [13.736, 9.179, 2.922], [13.692, 2.907, 10.436], [13.256, 10.247, 12.507], [2.16, 11.609, 2.335], [9.443, 3.046, 5.434], [10.176, 11.851, 3.228], [3.977, 8.382, 6.467], [4.103, 3.197, 13.708], [14.649, 3.136, 6.435], [12.892, 5.614, 9.885], [10.938, 5.453, 6.236], [8.708, 3.111, 14.107], [10.55, 14.596, 4.095]], "Si": [[10.358, 8.59, 0.054], [13.929, 12.515, 9.193], [4.525, 12.755, 2.597], [14.395, 10.479, 5.071], [1.95, 10.214, 10.977], [6.545, 6.21, 4.289], [11.37, 10.619, 14.209], [14.3, 13.926, 7.294], [0.4, 8.863, 9.86], [11.159, 14.071, 14.537], [7.852, 7.528, 7.546], [14.698, 6.989, 11.194], [6.892, 13.001, 10.235], [12.494, 1.831, 13.319], [7.799, 6.375, 2.262], [7.169, 4.315, 5.634], [2.298, 9.875, 13.34], [8.896, 13.398, 14.235], [13.752, 7.827, 13.188], [10.154, 7.512, 7.599], [13.29, 5.235, 7.304], [4.443, 7.082, 0.259], [7.022, 5.365, 7.726], [6.472, 5.897, 0.38], [13.267, 9.301, 6.752], [8.278, 12.788, 1.651], [4.198, 6.615, 4.474], [11.709, 9.758, 10.448], [14.237, 7.177, 6.411], [10.301, 11.602, 10.723], [13.462, 10.178, 8.922], [9.545, 11.5, 12.987], [6.879, 0.14, 5.001]], "Te": [[5.941, 3.51, 1.099], [1.208, 12.651, 10.71], [8.546, 4.512, 9.465], [11.814, 1.44, 0.974], [5.251, 13.678, 8.491], [7.545, 8.777, 9.752], [5.685, 12.34, 12.315], [9.353, 8.459, 2.411], [4.545, 5.765, 8.017], [12.893, 3.547, 3.803], [9.542, 4.546, 2.214], [7.988, 0.408, 2.627], [5.061, 13.126, 5.027], [2.05, 12.225, 14.272], [8.434, 0.176, 10.815], [8.407, 9.194, 13.293], [10.663, 2.855, 11.93], [3.862, 8.182, 2.481], [2.064, 10.832, 5.598], [2.353, 3.6, 2.718], [14.558, 3.321, 13.129], [13.166, 12.759, 5.34], [1.359, 3.584, 8.985], [6.286, 11.236, 1.58], [0.927, 14.089, 3.026], [8.916, 1.801, 7.882], [1.489, 7.427, 7.978], [7.011, 8.557, 5.396], [4.723, 0.176, 1.35], [1.884, 14.69, 6.869], [11.765, 6.556, 14.208], [12.749, 1.198, 7.422], [4.053, 9.979, 9.673], [10.807, 9.497, 6.186], [5.489, 2.378, 5.325], [12.268, 12.209, 1.254]]}}, "structure_relaxed_by_dft": {"cubic_cell_side_angstrom": 14.714, "positions_angstrom": {"Sb": [[0.736, 7.061, 4.092], [14.712, 4.846, 2.219], [6.964, 0.255, 13.277], [11.443, 6.26, 3.645], [13.114, 14.082, 12.679], [1.946, 0.974, 0.89], [2.065, 5.561, 11.789], [0.923, 8.535, 0.071], [2.139, 5.947, 14.624], [7.886, 5.5, 13.095], [4.819, 8.945, 13.257], [4.375, 7.139, 11.065], [2.326, 0.918, 9.298], [5.099, 1.795, 9.416], [8.442, 11.372, 8.84], [5.661, 4.585, 11.645], [8.934, 13.951, 6.332], [11.71, 13.669, 10.193], [3.112, 4.536, 5.548], [4.16, 0.917, 12.036], [10.251, 7.44, 10.314], [13.509, 8.897, 2.992], [13.643, 2.843, 10.445], [13.202, 10.232, 12.484], [2.196, 11.523, 2.073], [9.318, 3.056, 5.34], [10.206, 11.895, 3.226], [3.857, 8.548, 6.425], [3.943, 3.301, 13.578], [14.512, 3.117, 6.388], [12.769, 5.577, 9.946], [10.778, 5.379, 6.382], [8.474, 2.862, 14.121], [10.49, 14.676, 4.019]], "Si": [[10.399, 8.502, 0.112], [13.83, 12.413, 9.121], [4.556, 12.704, 2.472], [14.257, 10.335, 5.025], [2.128, 10.285, 10.713], [6.502, 6.266, 4.287], [11.346, 10.552, 14.216], [14.231, 13.825, 7.216], [0.497, 8.839, 9.809], [11.316, 13.937, 14.562], [7.709, 7.509, 7.567], [14.658, 6.974, 11.17], [6.895, 12.999, 10.182], [12.417, 1.827, 13.35], [7.778, 6.313, 2.289], [7.052, 4.328, 5.587], [2.405, 9.882, 13.066], [9.062, 13.439, 14.143], [13.75, 7.828, 13.173], [10.031, 7.483, 7.688], [13.168, 5.168, 7.364], [4.425, 7.109, 0.31], [6.927, 5.309, 7.715], [6.394, 5.832, 0.46], [13.187, 9.176, 6.759], [8.381, 12.739, 1.556], [4.18, 6.666, 4.49], [11.646, 9.696, 10.453], [14.167, 7.059, 6.415], [10.25, 11.552, 10.72], [13.401, 10.063, 8.919], [9.504, 11.462, 12.992], [6.876, 0.154, 4.968]], "Te": [[5.789, 3.48, 1.175], [1.143, 12.632, 10.615], [8.536, 4.458, 9.393], [11.944, 1.355, 1.079], [5.078, 13.772, 8.61], [7.422, 8.81, 9.776], [6.099, 12.105, 12.34], [9.342, 8.415, 2.441], [4.407, 5.479, 8.023], [12.798, 3.585, 3.895], [9.513, 4.476, 2.225], [7.946, 0.397, 2.571], [4.996, 13.123, 4.923], [2.339, 12.238, 14.031], [8.308, 0.313, 10.792], [8.431, 9.141, 13.322], [10.588, 2.988, 12.109], [3.882, 8.267, 2.514], [2.004, 10.783, 5.472], [2.002, 3.002, 2.948], [14.49, 3.296, 13.126], [13.152, 12.663, 5.196], [1.286, 3.569, 9.078], [6.376, 11.18, 1.528], [0.935, 13.934, 2.819], [8.882, 1.726, 7.793], [1.511, 7.382, 7.949], [6.969, 8.622, 5.404], [4.677, 0.162, 1.166], [1.814, 14.635, 6.605], [11.862, 6.481, 14.253], [12.645, 1.136, 7.37], [4.157, 10.275, 9.304], [10.724, 9.438, 6.25], [5.374, 2.382, 5.295], [12.391, 12.023, 1.336]]}}, "structure_as_vasp_had_left_it": {"cubic_cell_side_angstrom": 14.716, "positions_angstrom": {"Sb": [[0.747, 7.055, 4.102], [0.002, 4.844, 2.212], [6.956, 0.245, 13.284], [11.458, 6.286, 3.612], [13.125, 14.082, 12.687], [1.942, 0.955, 0.874], [2.064, 5.554, 11.792], [0.922, 8.549, 0.079], [2.139, 5.953, 14.633], [7.887, 5.486, 13.09], [4.828, 8.945, 13.248], [4.379, 7.135, 11.049], [2.332, 0.92, 9.297], [5.108, 1.814, 9.422], [8.454, 11.382, 8.813], [5.652, 4.565, 11.64], [8.952, 13.95, 6.347], [11.709, 13.673, 10.195], [3.104, 4.527, 5.535], [4.146, 0.913, 12.031], [10.244, 7.436, 10.315], [13.508, 8.888, 2.99], [13.638, 2.823, 10.451], [13.199, 10.24, 12.487], [2.202, 11.514, 2.073], [9.32, 3.058, 5.342], [10.205, 11.893, 3.238], [3.867, 8.539, 6.427], [3.929, 3.291, 13.59], [14.506, 3.112, 6.375], [12.754, 5.57, 9.954], [10.783, 5.401, 6.354], [8.458, 2.843, 14.142], [10.502, 14.683, 4.025]], "Si": [[10.405, 8.504, 0.114], [13.833, 12.411, 9.121], [4.565, 12.699, 2.479], [14.257, 10.334, 5.031], [2.119, 10.29, 10.716], [6.503, 6.262, 4.279], [11.326, 10.56, 14.211], [14.232, 13.822, 7.217], [0.489, 8.842, 9.819], [11.319, 13.937, 14.568], [7.706, 7.522, 7.564], [14.652, 6.973, 11.174], [6.914, 13.015, 10.165], [12.417, 1.83, 13.362], [7.783, 6.312, 2.286], [7.05, 4.336, 5.588], [2.411, 9.889, 13.064], [9.065, 13.44, 14.151], [13.75, 7.829, 13.177], [10.028, 7.493, 7.683], [13.163, 5.166, 7.366], [4.433, 7.114, 0.311], [6.925, 5.323, 7.71], [6.397, 5.836, 0.461], [13.19, 9.176, 6.765], [8.381, 12.742, 1.561], [4.184, 6.66, 4.481], [11.64, 9.698, 10.453], [14.165, 7.058, 6.425], [10.243, 11.552, 10.72], [13.399, 10.064, 8.924], [9.47, 11.463, 12.985], [6.883, 0.149, 4.985]], "Te": [[5.789, 3.487, 1.192], [1.137, 12.642, 10.625], [8.53, 4.465, 9.393], [11.952, 1.349, 1.092], [5.093, 13.794, 8.598], [7.404, 8.825, 9.765], [6.132, 12.074, 12.309], [9.352, 8.418, 2.446], [4.403, 5.501, 8.015], [12.797, 3.579, 3.893], [9.512, 4.471, 2.223], [7.946, 0.395, 2.58], [5.011, 13.105, 4.932], [2.415, 12.247, 14.03], [8.322, 0.325, 10.802], [8.433, 9.116, 13.321], [10.588, 2.997, 12.13], [3.879, 8.271, 2.514], [2.003, 10.788, 5.459], [1.998, 2.983, 2.951], [14.494, 3.297, 13.137], [13.146, 12.663, 5.195], [1.28, 3.57, 9.084], [6.377, 11.178, 1.513], [0.926, 13.925, 2.815], [8.885, 1.738, 7.807], [1.506, 7.389, 7.957], [6.959, 8.626, 5.397], [4.683, 0.17, 1.189], [1.809, 14.637, 6.597], [11.866, 6.478, 14.262], [12.639, 1.128, 7.378], [4.138, 10.287, 9.288], [10.726, 9.457, 6.258], [5.368, 2.39, 5.302], [12.389, 12.017, 1.335]]}}, "notes_on_the_results": {"why_null": "Values of youngs_modulus_gpa, bulk_modulus_gpa and shear_modulus_gpa that aren't known to be sound are left out."}, "run_times": ["melt and quench on a learned NEP in LAMMPS, and an anneal on PET-MAD-S 1.6, 6 runs (97 to 103 atoms): 1,516 to 1,677 s each on 4 vCPUs (AMD EPYC).", "r²SCAN+rVV10 relaxation in our DFT code, 6 runs (97 to 103 atoms): 38 to 103 s each on 8 vCPUs (AMD EPYC, Intel Xeon).", "r²SCAN optical spectrum and HSE06 levels in our DFT code, 6 runs (97 to 103 atoms): 90 to 120 s each on 16 vCPUs (AMD EPYC)."]}